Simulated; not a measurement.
{"formula": "MnPt", "space_group": "P4/mmm", "property": "relaxed structure and ground state", "method": {"name": "r²SCAN", "program": "VASP 6.6.1", "in_general": "The crystal is relaxed with density functional theory in VASP, a plane-wave PAW code, using r²SCAN, a meta-GGA functional, with spin. DFT starts from a learned potential's guess (PET-MAD or PET-OMat) where that lies near the starting structure, and from the starting structure too where the guess goes far. A few collinear magnetic orders are tried wherever a moment survives, and the relaxation keeps the starting symmetry unless such an order lowers it. All this is at 0 K, for perfectly ordered crystals, without zero-point energy, spin–orbit coupling, a Hubbard U or long-range dispersion forces. VASP gives the energies, forces and stresses, and our own optimiser moves the atoms and the cell, with the stress corrected for the finite cutoff.", "caveats": ["In our tests r²SCAN made most magnetic metals' net moments too large, a few by over half. A weak moment can be several times too large, and even a large one may not be real."]}, "notes": ["In our tests r²SCAN made most magnetic metals' net moments too large, a few by over half. A weak moment can be several times too large, and even a large one may not be real."], "structure": {"cell": {"a": 2.836, "c": 3.657}, "sites": [["Mn", "1a", 0, 0, 0], ["Pt", "1d", 0.5, 0.5, 0.5]], "relaxed_in": "r²SCAN", "starting_structure": "a measured one from the Crystallography Open Database", "before_relaxation": {"space_group": "P4/mmm", "cell": {"a": 2.83, "c": 3.66}, "sites": [["Mn", "1a", 0, 0, 0], ["Pt", "1d", 0.5, 0.5, 0.5]]}}, "values": {"volume_Å3_per_atom": 14.71, "density_g_per_cm3": 14.11, "formation_energy_eV_per_atom": -0.763, "cohesive_energy_eV_per_atom": 5.2, "band_gap_eV": 0.0, "magnetic_order": "antiferromagnetic", "net_spin_moment_μB_per_formula_unit": 0.0, "largest_atomic_spin_moment_μB": 4.05}, "measured": ["Measured at an unlisted temperature: a = 2.830 Å and c = 3.660 Å (Philosophical Magazine, Serie 8 10, 291, 1964; COD 1523307). The relaxed volume is 0.3% larger."], "notes_on_the_results": {"notes": ["Relaxed MnPt: space group P4/mmm, 2 atoms in the primitive cell, 14.71 Å³ per atom, 14.11 g/cm³", "Neighbours: Mn has 8 Pt at 2.71 Å and 4 Mn at 2.84 Å [cuboctahedron]. Pt has 8 Mn at 2.71 Å and 4 Pt at 2.84 Å [cuboctahedron].", "Formation energy: −0.763 eV per atom, from antiferromagnetic δ-Mn (space group Im-3m, lower in r²SCAN than its usual form) and fcc Pt (space group Fm-3m).", "Cohesive energy: 5.20 eV per atom, from free atoms. The elements' own are Mn 3.23, Pt 5.65. These all leave out spin–orbit coupling, which usually lowers a free atom's energy more than a bound one's, and so would probably lower the crystal's cohesive energy by up to about 0.27 eV per atom.", "Magnetism: antiferromagnetic, with no net moment. Spins are opposed in all of the Mn–Mn pairs at 2.84 Å and in none at 3.66 Å. The spins form alternating (110) layers, 2.0 Å apart. The moments within atomic spheres, whose radii are about 0.4 of each atom's shortest bond and so grow with it, are Mn ±4.05 μB.", "This is the lowest state found from 15 collinear starts. On one structure close to the final one, rougher runs with fewer k-points give the states these energies in meV per Mn, by the share of Mn–Mn pairs that are opposed: this order (all at 2.84 Å and none at 3.66 Å), −244; all at 2.84 Å and all at 3.66 Å, −167; none at 2.84 Å and all at 3.66 Å, −50; parallel, 0. With each relaxed and with the full k-points, this state lies 181 meV per Mn below parallel spins. The list leaves out further states, from +26 up.", "Band gap (r²SCAN): none, so it is a metal. Its electrons could fill whole bands, but these overlap the next by at least 1.89 eV. The density of states at the Fermi level, averaged over about 0.1 eV, is 0.09 per eV per atom."]}, "run_times": {"this_calculation": ["VASP, r²SCAN single point, 21 runs (spin-polarised, light settings): from 33 s (2 atoms, 150 k-points) to 10 min (8 atoms, 400 k-points) on 4 vCPUs (AMD EPYC), summing to 64 min.", "VASP, r²SCAN single point, 2 runs (8 atoms, 384 k-points, spin-polarised, light settings): 3.7 to 4.0 min each on 16 vCPUs (Intel Xeon).", "The learned potential PET-OMat, finite-difference Hessian to precondition DFT's relaxation, 4 runs: from 10 s (4 atoms) to 12 s (2 atoms) on 4 vCPUs (Intel Xeon), summing to 44 s.", "VASP, r²SCAN relaxation, 4 runs (spin-polarised): from 2.3 min (2 atoms, 1,536 k-points, 3 steps) to 7.9 min (4 atoms, 1,800 k-points, 3 steps) on 16 vCPUs, summing to 18 min.", "VASP, r²SCAN single point with band energies (4 atoms, 1,800 k-points, bands at 193 k-points, spin-polarised): 3.7 min on 16 vCPUs (AMD EPYC).", "Together these used 12 vCPU-hours."]}}